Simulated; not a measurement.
{"formula": "MgCdTe2", "space_group": "P3m1", "property": "piezoelectric response", "method": {"name": "r²SCAN+rVV10, from the Berry phases and stresses of strained cells, the Born charges and the vibrations at Γ, at 0 K, with the response to a field in r²SCAN", "program": "dft", "known_error": "In our tests of r²SCAN on three crystals like wurtzite, d₃₃ was 2 to 20% from the measured one, and a soft crystal's coefficients, or those whose electrons' and atoms' parts largely cancel, can be much further off."}, "notes": ["The coefficients are the independent ones of one domain, in Voigt's notation, with x along a and y in the plane of a and b. e is for a held strain, and d for a free crystal. Both change sign in the inverted crystal.", "The values leave out spin–orbit coupling.", "The remaining notes are on the crystal's structure and ground state.", "The gap in r²SCAN+rVV10 is typically 20 to 30% too narrow, by our tests.", "With spin–orbit coupling a gap in r²SCAN+rVV10 is usually too narrow, so it needn't be nearer the real one than the gap without."], "caution": "The crystal's structure or ground state is in some doubt; see the notes after the results.", "values": {"largest_longitudinal_e_C_per_m2": null, "largest_longitudinal_d_pC_per_N": null, "largest_shear_d_pC_per_N": null, "size_of_hydrostatic_d_pC_per_N": null, "largest_longitudinal_g_mV_m_per_N": null, "largest_thickness_coupling_k2_percent": null, "largest_shear_thickness_coupling_k2_percent": null, "largest_clamped_film_e31f_C_per_m2": null, "largest_harvesting_figure_GPa": null, "e_C_per_m2": null, "d_pC_per_N": null}, "structure": {"cell": {"a": 4.405, "c": 7.344}, "sites": [["Mg", "1a", 0, 0, 0], ["Cd", "1b", "1/3", "2/3", 0.4666], ["Te", "1b", "1/3", "2/3", 0.841], ["Te", "1c", "2/3", "1/3", 0.2866]], "relaxed_in": "r²SCAN+rVV10", "starting_structure": "a calculated one from the Alexandria database"}, "ground_state": {"method": "r²SCAN+rVV10", "program": "dft", "energy_above_hull_meV_per_atom": 77, "magnetic_order": "none"}, "notes_on_the_results": {"notes": ["No reliable coefficients were found. With the atoms free, the lowest eigenvalue of the elastic constants, which counts a shear's constant twice, is −90.6 GPa, and still −62.1 GPa with the vibrations and strains stiffened by their likely error, so in this method the structure is mechanically unstable. The lowest eigenvalue belongs to a strain in the proportions ε₅ = 0.8, ε₆ = 1, with x along a and y in the plane of a and b. What the strained cells gave in r²SCAN+rVV10 follows. Those numbers are for a cell that is held in this shape, and don't count as results. Elastic constants, with the atoms free and no field: C₁₁ = 17.6, C₁₂ = 64.4, C₁₃ = 23.2, C₃₃ = 80.0, C₄₄ = −8.4 and C₁₄ = −28.4 GPa. Piezoelectric stress coefficients, with x along a and y in the plane of a and b: e₁₅ = −2.33, e₂₂ = 3.25, e₃₁ = −0.80 and e₃₃ = −0.47 C/m².", "The remaining notes are on the crystal's structure and ground state.", "Another structure of this formula, one from the Materials Project in space group R3m, lies 75 meV per atom below the crystal."]}, "run_times": {"this_property": ["r²SCAN+rVV10 finite-difference Γ-point phonons with their ground state (4 atoms, 144 k-points): 17 s on 16 vCPUs (AMD EPYC).", "r²SCAN DFPT permittivity and Born charges with their ground state (4 atoms, 144 k-points, 405-point k-mesh for the density and further k-points of its own for the field's response): 74 s on 4 vCPUs (Intel Xeon).", "r²SCAN+rVV10 single point with Berry-phase polarisation, 5 runs (4 atoms, 320 k-points): 12 to 23 s each on 4 vCPUs (Intel Xeon), summing to 1.7 min.", "Together these used 16 vCPU-minutes."]}}